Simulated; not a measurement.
{"material": "amorphous SiO₂/largely crystalline HfO₂ with an oxide layer of 75% Zr and 25% Ca", "family": "dipole layers between amorphous silica and largely crystalline hafnia", "design": {"dopant": "Zr", "codopant": "Ca", "share": 25}, "added_cations_1e14_per_cm2": {"Ca": 1.81, "Zr": 5.44}, "method": "Learned potentials made this structure. NEP89 quenched the two films, and PET-MAD relaxed them, and then, with every mass set to 25 u, melted the middle of the stack at 5000 K, held it at 3200 K for 4.5 ps, cooled it to 1400 K in 9 ps and then to 100 K, and relaxed it. r²SCAN at 500 eV (PAW, Γ point, dipole correction) then relaxed it for up to 12 steps, towards 0.12 eV/Å. Atoms tagged 0 stayed where the potentials put them, and those tagged 2 moved as one body. The undoped stacks' and crystalline oxides' values were calculated beforehand in the DFT code, with the same PAW files. A threshold shift is the vacuum step of a blank, which is the same stack with a layer of HfO₂, less this stack's.", "check_against_measurements": "This method missed its check: for six elements, differences between mean shifts were 0.32 V off, where 0.25 was allowed and predicting no change gives 0.44. That supports a large change's direction, and not its size. The other quantities are unchecked. No measured shift was compared for Ca. No measured shift was compared for Zr.", "limits": "There is no silicon channel, gate metal or fixed charge, and the layer was put at the interface by hand. The potentials have no explicit long-range electrostatics. PET-MAD's energies favour large dipoles more than r²SCAN's do, so it probably exaggerates differences between layers. The slab's free faces can set its gap. The melt's height is fixed by an assumed volume for each oxide, which the added thickness mostly repeats.", "note": "This is one small glass. Its step scatters from glass to glass by 0.6 to 1.2 V, depending on the layer, so only the mean of many is a prediction. A state's shares are as the DFT code divides it among the atoms, and another division would give other shares.", "zero_of_the_shifts": "The blank only adds HfO₂ to HfO₂, which should shift nothing, yet its vacuum step lies 0.26 ± 0.05 V from that of the stack with no layer, for an unknown cause. So the zero of these shifts is unsure by about that much, and those from the blank were mostly more negative than the measured ones.", "threshold_shift_of_all_cells_V": {"mean": -0.308, "standard_error": 0.065, "cells": 126, "mean_from_the_stack_with_no_layer": -0.053}, "r2SCAN": {"vacuum_step_hafnia_less_silica_eV": -0.481, "slab_gap_eV": 4.096, "highest_filled_state_shares": {"O": 0.94, "Si": 0.03, "Hf": 0.0, "Zr": 0.01, "Ca": 0.02}, "lowest_empty_state_shares": {"O": 0.39, "Si": 0.01, "Hf": 0.12, "Zr": 0.48, "Ca": 0.0}, "threshold_shift_V": -1.446, "largest_force_left_eV_per_angstrom": 0.089, "dopants": {"Ca": {"effective_coordination_number": 5.18, "oxygen_bond_angstrom": 2.373, "share_of_its_oxygens_on_Si": 0.92, "share_of_its_oxygens_on_Hf": 0.15}, "Zr": {"effective_coordination_number": 5.01, "oxygen_bond_angstrom": 2.053, "share_of_its_oxygens_on_Si": 0.36, "share_of_its_oxygens_on_Hf": 0.64}}, "Si_O_Si_bridges": 41, "oxygens_on_one_Si": 14, "O_O_bonds": 0}, "structure_from_the_learned_potentials": {"cell_angstrom": [10.5, 10.5, 29.0], "elements": "O O O O Si O O Si Si Si O O Si O O O O Si Si O O O O O Si Si O Si O O O O O Si Si Si O Si Si Si Si O O O O O O Si O O O O O O O O O O Si Si Si O O Si O O Si O O O Si O O O O O Hf O O Hf O O O O Hf O O O O O O O Hf O Hf O Hf O O Hf O O Hf Hf Hf Hf O Hf Hf O O Hf O O Hf O O O O O O Hf Hf O Hf O O O O O Hf Hf Hf O O Hf O Hf O O Hf O O O O O O O Zr O O Zr O O Zr Zr O Zr O O O Zr Ca O Ca O", "tags": "1011010000011000100100010110010101111111100011011001010111101110100100012111122221221221111122111222111211122112121221212111211212122222122112221111111111111111111111", "positions_angstrom": [[1.556, 5.968, 10.615], [8.428, 9.501, 7.385], [1.249, 2.481, 9.547], [0.436, 5.84, 13.138], [6.46, 1.243, 5.908], [6.564, 4.039, 12.084], [7.334, 5.438, 5.625], [0.918, 10.482, 6.422], [5.293, 10.36, 8.153], [8.407, 6.592, 6.084], [3.147, 2.494, 5.991], [10.392, 5.749, 16.62], [8.341, 7.188, 10.615], [2.041, 4.934, 5.962], [6.105, 4.55, 7.875], [6.341, 0.931, 7.501], [5.265, 0.071, 9.748], [0.314, 2.493, 8.235], [7.405, 8.448, 8.08], [1.878, 10.135, 10.138], [0.814, 1.424, 7.145], [8.409, 8.034, 5.253], [5.873, 8.886, 7.692], [4.872, 5.132, 10.195], [0.693, 5.272, 6.829], [8.445, 7.852, 13.664], [5.547, 1.653, 11.974], [3.574, 0.929, 6.036], [9.287, 2.164, 8.628], [5.261, 2.676, 9.548], [3.861, 0.274, 7.512], [1.275, 9.595, 12.766], [2.281, 0.068, 5.524], [0.672, 9.571, 9.237], [4.062, 10.074, 16.104], [1.405, 5.19, 12.016], [2.838, 4.799, 12.559], [0.528, 6.542, 9.53], [9.021, 1.207, 9.918], [6.074, 2.751, 13.055], [2.303, 10.35, 11.734], [7.872, 6.982, 7.576], [10.147, 10.115, 5.474], [5.003, 0.852, 5.238], [7.137, 6.176, 10.991], [0.384, 8.098, 9.752], [0.218, 3.897, 7.494], [5.866, 1.438, 10.405], [1.955, 1.485, 11.905], [9.927, 5.966, 6.058], [1.153, 6.205, 8.057], [3.764, 9.889, 12.082], [7.592, 0.254, 5.248], [0.916, 0.595, 15.458], [3.555, 4.084, 8.002], [8.864, 7.698, 12.065], [7.203, 8.883, 13.841], [7.47, 1.228, 10.265], [0.843, 2.332, 11.127], [6.264, 4.364, 6.243], [5.808, 5.403, 11.5], [9.777, 10.336, 9.548], [9.469, 6.132, 9.987], [4.898, 4.13, 8.916], [9.819, 1.753, 11.227], [6.743, 2.852, 5.794], [3.355, 4.049, 6.376], [0.572, 3.827, 11.674], [0.94, 9.397, 7.626], [4.732, 4.597, 5.688], [8.635, 9.6, 5.775], [7.721, 8.352, 9.679], [4.528, 9.559, 21.946], [8.51, 0.873, 19.98], [3.983, 9.164, 17.501], [8.527, 4.512, 20.037], [9.669, 4.423, 18.26], [7.296, 0.813, 23.706], [1.999, 9.558, 21.74], [0.756, 2.56, 23.328], [7.296, 7.816, 23.718], [5.599, 2.655, 18.073], [7.296, 4.308, 23.712], [4.853, 4.314, 23.754], [3.081, 7.32, 16.481], [4.853, 7.808, 23.757], [4.532, 2.562, 21.941], [5.871, 8.274, 19.509], [0.81, 1.463, 18.34], [8.374, 6.041, 17.973], [3.242, 4.313, 20.109], [5.521, 10.056, 15.431], [6.001, 2.56, 23.335], [9.775, 9.559, 21.949], [1.836, 2.139, 16.416], [9.562, 9.408, 18.346], [6.841, 2.343, 19.566], [4.854, 0.812, 23.757], [7.248, 6.068, 21.757], [6.0, 9.559, 23.338], [9.678, 3.728, 14.161], [3.186, 7.829, 20.074], [9.398, 0.861, 18.026], [0.751, 6.06, 23.331], [2.041, 2.488, 19.607], [4.314, 9.547, 19.551], [2.287, 3.653, 15.156], [3.413, 7.81, 22.226], [5.996, 6.061, 23.338], [0.789, 4.206, 19.388], [3.201, 0.811, 20.052], [8.66, 7.812, 22.239], [5.968, 4.261, 19.997], [7.246, 9.561, 21.753], [7.134, 6.044, 19.648], [4.53, 6.062, 21.938], [10.109, 4.314, 23.759], [4.961, 3.38, 14.024], [2.05, 7.813, 23.704], [7.294, 10.389, 17.74], [9.776, 6.064, 21.945], [2.007, 6.093, 19.666], [7.472, 9.498, 19.585], [2.916, 3.048, 17.915], [3.416, 4.311, 22.223], [8.822, 0.845, 15.995], [8.417, 2.714, 18.106], [2.003, 2.562, 21.74], [5.871, 0.448, 19.848], [2.05, 4.307, 23.697], [6.929, 6.192, 16.208], [3.418, 0.81, 22.223], [8.664, 4.312, 22.238], [10.11, 0.812, 23.757], [9.779, 2.564, 21.945], [0.755, 9.558, 23.33], [9.629, 8.578, 14.551], [8.667, 0.811, 22.235], [2.05, 0.808, 23.694], [7.328, 2.217, 13.9], [9.902, 7.605, 17.523], [2.0, 6.066, 21.744], [10.107, 7.808, 23.762], [7.252, 2.566, 21.751], [4.937, 6.498, 15.512], [10.434, 3.235, 16.553], [7.363, 4.314, 16.001], [5.087, 6.183, 12.712], [7.479, 9.817, 15.808], [1.176, 8.161, 16.567], [8.015, 6.384, 14.234], [8.506, 2.825, 15.454], [3.061, 5.955, 17.923], [8.326, 7.714, 20.132], [0.649, 4.855, 15.041], [4.612, 4.284, 18.475], [2.37, 6.228, 14.996], [3.932, 5.064, 14.161], [3.466, 1.008, 16.269], [7.9, 7.989, 16.54], [5.852, 5.864, 17.964], [1.017, 9.356, 14.697], [4.958, 8.675, 13.36], [0.319, 6.819, 19.059], [8.86, 4.833, 12.485], [3.204, 9.045, 15.094]]}, "structure_after_r2SCAN": {"cell_angstrom": [10.5, 10.5, 29.0], "elements": "O O O O Si O O Si Si Si O O Si O O O O Si Si O O O O O Si Si O Si O O O O O Si Si Si O Si Si Si Si O O O O O O Si O O O O O O O O O O Si Si Si O O Si O O Si O O O Si O O O O O Hf O O Hf O O O O Hf O O O O O O O Hf O Hf O Hf O O Hf O O Hf Hf Hf Hf O Hf Hf O O Hf O O Hf O O O O O O Hf Hf O Hf O O O O O Hf Hf Hf O O Hf O Hf O O Hf O O O O O O O Zr O O Zr O O Zr Zr O Zr O O O Zr Ca O Ca O", "tags": "1011010000011000100100010110010101111111100011011001010111101110100100012111122221221221111122111222111211122112121221212111211212122222122112221111111111111111111111", "positions_angstrom": [[1.58, 5.985, 10.581], [8.428, 9.501, 7.385], [1.258, 2.459, 9.534], [0.462, 5.834, 13.072], [6.46, 1.243, 5.908], [6.587, 3.99, 12.064], [7.334, 5.438, 5.625], [0.918, 10.482, 6.422], [5.293, 10.36, 8.153], [8.407, 6.592, 6.084], [3.147, 2.494, 5.991], [10.382, 5.716, 16.478], [8.357, 7.154, 10.568], [2.041, 4.934, 5.962], [6.105, 4.55, 7.875], [6.341, 0.931, 7.501], [5.275, 0.069, 9.741], [0.314, 2.493, 8.235], [7.405, 8.448, 8.08], [1.892, 10.123, 10.087], [0.814, 1.424, 7.145], [8.409, 8.034, 5.253], [5.873, 8.886, 7.692], [4.887, 5.13, 10.189], [0.693, 5.272, 6.829], [8.466, 7.832, 13.569], [5.522, 1.629, 11.963], [3.574, 0.929, 6.036], [9.287, 2.164, 8.628], [5.259, 2.672, 9.537], [3.861, 0.274, 7.512], [1.261, 9.525, 12.662], [2.281, 0.068, 5.524], [0.66, 9.567, 9.231], [4.086, 10.009, 15.981], [1.446, 5.186, 11.967], [2.885, 4.794, 12.486], [0.529, 6.543, 9.518], [9.021, 1.21, 9.921], [6.082, 2.708, 13.047], [2.31, 10.31, 11.688], [7.872, 6.982, 7.576], [10.147, 10.115, 5.474], [5.003, 0.852, 5.238], [7.17, 6.126, 10.96], [0.345, 8.095, 9.735], [0.218, 3.897, 7.494], [5.864, 1.437, 10.401], [1.959, 1.441, 11.887], [9.927, 5.966, 6.058], [1.153, 6.205, 8.057], [3.771, 9.845, 12.018], [7.592, 0.254, 5.248], [0.982, 0.543, 15.325], [3.555, 4.084, 8.002], [8.92, 7.672, 11.99], [7.219, 8.854, 13.704], [7.471, 1.235, 10.266], [0.863, 2.312, 11.117], [6.264, 4.364, 6.243], [5.841, 5.363, 11.489], [9.772, 10.337, 9.547], [9.476, 6.093, 9.935], [4.898, 4.13, 8.916], [9.828, 1.762, 11.22], [6.743, 2.852, 5.794], [3.355, 4.049, 6.376], [0.623, 3.816, 11.639], [0.94, 9.397, 7.626], [4.732, 4.597, 5.688], [8.635, 9.6, 5.775], [7.712, 8.337, 9.673], [4.532, 9.46, 21.791], [8.54, 0.807, 19.835], [3.954, 9.117, 17.382], [8.537, 4.409, 19.874], [9.713, 4.368, 18.13], [7.301, 0.714, 23.55], [2.003, 9.458, 21.584], [0.761, 2.46, 23.173], [7.301, 7.716, 23.562], [5.668, 2.587, 17.884], [7.301, 4.209, 23.557], [4.858, 4.214, 23.599], [3.085, 7.274, 16.397], [4.858, 7.708, 23.602], [4.537, 2.462, 21.786], [5.895, 8.206, 19.319], [0.859, 1.391, 18.184], [8.381, 5.966, 17.835], [3.267, 4.218, 19.959], [5.557, 9.926, 15.348], [6.006, 2.461, 23.179], [9.78, 9.46, 21.794], [1.897, 2.082, 16.272], [9.599, 9.344, 18.247], [6.874, 2.259, 19.394], [4.859, 0.713, 23.602], [7.252, 5.969, 21.601], [6.005, 9.46, 23.182], [9.677, 3.696, 14.062], [3.211, 7.722, 19.919], [9.447, 0.786, 17.894], [0.756, 5.961, 23.175], [2.079, 2.393, 19.461], [4.323, 9.458, 19.425], [2.334, 3.622, 15.047], [3.418, 7.71, 22.07], [6.001, 5.961, 23.182], [0.825, 4.111, 19.241], [3.22, 0.718, 19.899], [8.665, 7.712, 22.084], [5.974, 4.154, 19.85], [7.251, 9.462, 21.597], [7.146, 5.959, 19.501], [4.535, 5.962, 21.782], [10.114, 4.214, 23.604], [4.981, 3.351, 14.014], [2.054, 7.714, 23.548], [7.363, 10.378, 17.598], [9.781, 5.964, 21.789], [2.033, 5.981, 19.525], [7.491, 9.426, 19.426], [2.972, 2.953, 17.781], [3.421, 4.212, 22.067], [8.917, 0.776, 15.86], [8.47, 2.646, 17.919], [2.008, 2.463, 21.584], [5.896, 0.369, 19.688], [2.055, 4.208, 23.542], [6.95, 6.149, 16.095], [3.423, 0.711, 22.068], [8.669, 4.213, 22.082], [10.114, 0.712, 23.602], [9.784, 2.464, 21.79], [0.76, 9.458, 23.174], [9.61, 8.587, 14.477], [8.672, 0.712, 22.079], [2.054, 0.708, 23.538], [7.317, 2.108, 13.874], [9.904, 7.54, 17.44], [2.005, 5.967, 21.589], [10.112, 7.709, 23.606], [7.257, 2.466, 21.596], [4.94, 6.47, 15.434], [10.506, 3.201, 16.418], [7.389, 4.28, 15.842], [5.127, 6.15, 12.69], [7.539, 9.782, 15.668], [1.173, 8.106, 16.465], [8.044, 6.365, 14.13], [8.542, 2.771, 15.373], [3.077, 5.86, 17.778], [8.342, 7.623, 19.964], [0.67, 4.8, 14.948], [4.645, 4.19, 18.32], [2.372, 6.194, 14.908], [3.94, 5.033, 14.126], [3.534, 0.966, 16.107], [7.903, 7.956, 16.446], [5.869, 5.789, 17.835], [1.035, 9.293, 14.604], [4.974, 8.61, 13.292], [0.332, 6.688, 18.928], [8.884, 4.824, 12.408], [3.213, 8.99, 14.979]]}, "run_times": ["melt and quench of 2 cells with the learned potential PET-MAD, 64 runs (166 atoms): 1,982 to 6,646 s each on 4 vCPUs (AMD EPYC, Intel Xeon).", "r²SCAN relaxation, 126 runs (166 atoms): 110 to 870 s each on 16 vCPUs (AMD EPYC, Intel Xeon).", "HSE06 single point, 4 runs (166 atoms): 451 to 991 s each on 16 vCPUs (AMD EPYC, Intel Xeon)."]}